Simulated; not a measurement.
{"formula": "Au", "space_group": "P6_3/mmc", "property": "electron–phonon coupling and superconductivity", "method": {"name": "Harmonic phonons and their coupling to the electrons by linear response in PBEsol, with spin–orbit coupling, and then the isotropic Eliashberg equations, with an assumed μ* of 0.13, the conventional value (arXiv:cond-mat/9604124), which we take at the phonons' root mean square energy", "program": "dft", "known_error": "In our tests on 11 heavy superconductors it gave 0.4 to 3.4 times the measured transition temperatures, and typically 0.8 times."}, "notes": ["The mesh of phonons stands for a supercell 11 Å wide. The electrons' smearing of 0.4 eV, with which the phonons were calculated, can hide a weak charge-density wave. For the sums over the Fermi surface, the phonons and their coupling were interpolated onto a much denser mesh.", "A transition temperature of zero means that none was found down to 0.1 K.", "It's in PBEsol since we don't run r²SCAN's linear response with spin–orbit coupling."], "caution": "Some of these results are doubtful; see the notes after them.", "values": {"electron_phonon_coupling_lambda": 0.22, "three_lowest_branches_share_of_lambda_percent": 32, "most_strongly_coupled_share_of_the_zone_that_gives_half_of_lambda_percent": 42, "superconducting_temperature_K": 0.0, "superconducting_temperature_at_other_mu_star_K": {"0.10": 0, "0.16": 0}, "superconducting_temperature_anisotropic_K": 0.0, "sommerfeld_coefficient_with_phonon_enhancement_mJ_per_K2_per_mol_of_formula_units": 0.9, "states_of_both_spins_at_fermi_level_per_eV_per_atom": 0.31, "plasma_energy_eV": 8.3, "root_mean_square_fermi_speed_1e6_m_per_s": 1.2, "coupling_weighted_logarithmic_mean_phonon_energy_meV": 8.6, "coupling_weighted_root_mean_square_phonon_energy_meV": 10, "lambda_times_mean_square_phonon_energy_meV2": 23, "phonon_energy_below_which_half_of_lambda_lies_meV": 9.0, "highest_phonon_energy_meV": 19}, "measured": ["Measured on Au (Fm-3m): Sommerfeld coefficient 0.729 mJ/(K²·mol of atoms) (low-temperature specific heat).", "Measured on Au (fcc, Fm-3m): Sommerfeld coefficient 0.75 mJ/(K²·mol of atoms).", "Measured on Au (Fm-3m): Sommerfeld coefficient 0.73 mJ/(K²·mol of atoms) (ac calorimetry).", "Measured on Au (Fm-3m): electron–phonon coupling constant 0.13 (femtosecond pump-probe reflectivity).", "Measured on Au (Fm-3m): plasma energy 8.6 eV (Drude model).", "Measured on Au (Fm-3m): plasma energy 9.01 eV (unscreened Drude value).", "Measured on Au (Fm-3m): plasma energy 9.03 eV (Drude fit by eye to infrared optical constants)."], "structure": {"cell": {"a": 2.894, "c": 9.681}, "sites": [["Au", "2a", 0, 0, 0], ["Au", "2c", "1/3", "2/3", 0.25]], "relaxed_in": "r²SCAN", "starting_structure": "a calculated one from the Open Quantum Materials Database"}, "ground_state": {"method": "r²SCAN", "program": "dft", "energy_above_hull_meV_per_atom": 0, "magnetic_order": "none"}, "notes_on_the_results": {"notes": ["The values aren't for the structure given, but for the one to which it relaxes again in PBEsol without spin–orbit coupling, where its volume is 3.1% smaller.", "With an eighth of the points on the mesh for the Fermi surface, λ comes out within 1%. The full mesh's density of states is within 3% of the converged one. The phonons' own mesh wasn't refined."]}, "run_times": {"this_property": ["PBEsol single point (4 atoms, 192 k-points): 4 s on 4 vCPUs (Intel Xeon).", "PBEsol relaxation, 2 runs (4 atoms): 8 s (676 k-points, 5 steps) and 26 s (3,703 k-points, 8 steps) on 4 vCPUs (Intel Xeon).", "PBEsol+SOC DFPT electron–phonon coupling with its ground state, Boltzmann resistivity and Eliashberg equations (4 atoms, 864 k-points, 32-point q-mesh, 10,976-point fine k- and q-mesh): 16 min on 60 vCPUs (Intel Xeon).", "Together these used 16 vCPU-hours."]}}